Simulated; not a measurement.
{"formula": "MoN", "space_group": "P6_3/mmc", "property": "electric field gradients and quadrupole couplings", "method": {"name": "r²SCAN", "program": "dft", "known_error": "In our tests on 74 crystals, 83 quadrupole couplings of various elements lay typically 10% from the measured ones, and within 25% four times in five, though small ones can be far off."}, "notes": ["The gradients are for atoms at rest. Vzz is the tensor's principal value of largest size. A coupling is the size of eQVzz/h, for the isotope's tabulated quadrupole moment Q (Stone, IAEA, INDC(NDS)-0833, 2021). A site's number counts its element's sites in the structure's order."], "caution": "Some of these results are doubtful; see the notes after them.", "structure": {"cell": {"a": 2.846, "c": 11.391}, "sites": [["Mo", "2a", 0, 0, 0], ["Mo", "2b", 0, 0, 0.25], ["N", "4f", "1/3", "2/3", 0.1301]], "relaxed_in": "r²SCAN", "starting_structure": "a calculated one from the Materials Project"}, "values": {"sites": {"Mo1": {"Vzz_1e21_V_per_m2": 2.49, "asymmetry": 0.0, "isotope": "95Mo", "quadrupole_coupling_size_MHz": 1.32, "highest_NQR_line_MHz": 0.397}, "Mo2": {"Vzz_1e21_V_per_m2": 2.69, "asymmetry": 0.0, "isotope": "95Mo", "quadrupole_coupling_size_MHz": 1.43, "highest_NQR_line_MHz": 0.429}, "N": {"Vzz_1e21_V_per_m2": 0.29, "asymmetry": 0.0, "Vzz_axis": "along c", "isotope": "14N", "quadrupole_coupling_size_MHz": 0.143, "highest_NQR_line_MHz": 0.107}}}, "ground_state": {"method": "r²SCAN", "program": "dft", "energy_above_hull_meV_per_atom": 47, "magnetic_order": "none"}, "notes_on_the_results": {"notes": ["By Löwdin's projections, N's p orbital along the axis of Vzz holds 1.38 electrons, and the two across it 1.38 each on average. These counts move charge from anions to cations, so they compare only between sites with like neighbours, and to about 0.03 electron. So small an imbalance says little about the gradient.", "At Mo1 and Mo2, a coarser mesh of k-points may change the gradient by up to a quarter, or by 0.04 × 10²¹ V/m² where it is small.", "The remaining notes are on the crystal's structure and ground state.", "Another structure of this formula, a measured one (COD 1532798) in space group P6_3mc, lies 14 meV per atom below the crystal."]}, "run_times": {"this_property": ["r²SCAN single point with electric field gradients (8 atoms, 6,728 k-points): 8 s on 16 vCPUs (Intel Xeon).", "r²SCAN single point with electric field gradients (8 atoms, 2,904 k-points): 8 s on 4 vCPUs (AMD EPYC).", "r²SCAN single point (8 atoms, 1,445 k-points): 5 s on 4 vCPUs (AMD EPYC).", "Together these used 3.0 vCPU-minutes."]}}